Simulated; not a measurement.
{"formula": "FeNi5As", "space_group": "P4/mmm", "property": "orbital make-up of the electronic states", "method": {"name": "r²SCAN, with Löwdin's projections of the states", "program": "our DFT code", "known_error": "In our tests on 61 crystals, our DFT code and VASP agreed within 0.05 eV on a centre and 1 point on a share nine times in ten, but another choice of orbitals often changes a share by 10 to 60% of itself, and typically moves a centre by 0.1 eV, or by 0.3 for an early metal's d and 0.7 for a metal's p."}, "notes": ["Our DFT code projects the states on free atoms' orbitals, made orthogonal by Löwdin's method, and our own script averages over energy, so counts and shares are approximate.", "A shell's centre is the mean energy of the middle 80% of its filled states, over all its element's atoms, and its marks are the means around their 10% and 90% points. Its count includes its share of the bonds, so a formally empty shell has one too.", "Energies are from the Fermi level, and states are counted down to −12 eV, or −17 for As 4s and As 4p. A shell may have gaps between its marks, so its centre is a mean and needn't be a level. Weight in a distant band can pull a mark far out, and the centre too.", "Densities of states are of both spins, and are converged to about 5%, except beside narrow peaks and in dips. Those at the Fermi level are averaged over about 0.1 eV, so beside a steep edge they take in its tail.", "The rest of the states lies in shells that aren't named, such as most elements' outer s, or in no orbital, as between the atoms. Most metals' empty p shells aren't projected on, so their neighbours' counts and shares take in part of that weight.", "The remaining notes are on the crystal's structure and ground state.", "r²SCAN puts the magnetic metals Cr, Fe and Co too low in energy beside many of their compounds, so one that has been made can seem unstable, most of all where that element is among its competing phases.", "r²SCAN can give a metal moments that are too large, or that the real one lacks, and can choose the wrong order."], "structure": {"cell": {"a": 3.594, "c": 6.433}, "sites": [["Fe", "1a", 0, 0, 0], ["Ni", "1c", 0.5, 0.5, 0], ["Ni", "4i", 0, 0.5, 0.2659], ["As", "1d", 0.5, 0.5, 0.5]], "relaxed_in": "r²SCAN", "starting_structure": "a calculated one from the Alexandria database"}, "values": {"filled_shells": {"Fe 3d": {"electrons_per_atom": 6.5, "centre_eV": -3.93, "lower_mark_eV": -5.4, "upper_mark_eV": -1.4}, "Ni 3d": {"electrons_per_atom": 8.9, "centre_eV": -2.26, "lower_mark_eV": -4.2, "upper_mark_eV": -1.0}, "As 4s": {"electrons_per_atom": 1.6, "centre_eV": -12.7, "lower_mark_eV": -13.7, "upper_mark_eV": -6.8}, "As 4p": {"electrons_per_atom": 3.9, "centre_eV": -5.2, "lower_mark_eV": -7.2, "upper_mark_eV": -1.8}}, "states_at_the_fermi_level_per_eV_per_atom": 0.31, "mean_states_per_eV_per_atom_in_ranges_from_the_fermi_level": {"−1.5 to 0 eV": 1.33, "−0.3 to 0 eV": 0.35, "0 to 0.3 eV": 0.41, "0 to 1.5 eV": 0.77}, "shares_at_the_fermi_level_percent": {"Ni 3d": 72, "As 4p": 9, "Fe 3d": 7, "As 4s": 1, "the rest": 10}, "states_at_the_fermi_level_per_eV_per_atom_of_its_element": {"Fe 3d": 0.15, "Ni 3d": 0.31, "As 4s": 0.027, "As 4p": 0.2}}, "ground_state": {"method": "r²SCAN", "program": "our DFT code", "energy_above_hull_meV_per_atom": 43, "magnetic_order": "antiferromagnetic"}, "notes_on_the_results": {"notes": ["Within 1.5 eV of the Fermi level the density of states, per eV and atom and averaged over about 0.1 eV, is highest (3.04) at −1.45 eV. Within 1.5 eV of the Fermi level it is lowest (0.31) at the Fermi level."]}, "run_times": {"this_property": ["Our DFT code, r²SCAN single point with density of states (14 atoms, 300 k-points, 1,620-point k-mesh for the density of states, spin-polarised): 41 s on 16 vCPUs (Intel Xeon)."]}}